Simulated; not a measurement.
{"formula": "C12H11BrN2O2S", "space_group": "P-1", "property": "orbital make-up of the electronic states", "method": {"name": "r²SCAN+rVV10, with Löwdin's projections of the states", "program": "our DFT code", "known_error": "In our tests on 61 crystals, our DFT code and VASP agreed within 0.05 eV on a centre and 1 point on a share nine times in ten, but another choice of orbitals often changes a share by 10 to 60% of itself, and typically moves a centre by 0.1 eV, or by 0.3 for an early metal's d and 0.7 for a metal's p."}, "notes": ["Our DFT code projects the states on free atoms' orbitals, made orthogonal by Löwdin's method, and our own script averages over energy, so counts and shares are approximate.", "A shell's centre is the mean energy of the middle 80% of its filled states, over all its element's atoms, and its marks are the means around their 10% and 90% points. Its count includes its share of the bonds, so a formally empty shell has one too.", "Energies are from the valence-band top, and states are counted down to −12 eV. A shell may have gaps between its marks, so its centre is a mean and needn't be a level. Weight in a distant band can pull a mark far out, and the centre too.", "The shares of the highest filled and the lowest empty state are means over any states that are degenerate with them. Those within 0.3 eV can differ, since a flatter band nearby can outweigh that state.", "The rest of the states lies in shells that aren't named, such as most elements' outer s, or in no orbital, as between the atoms.", "These states are calculated without spin–orbit coupling, which would split Br 4p.", "The remaining notes are on the crystal's structure and ground state.", "In a crystal of molecules, the gap in r²SCAN+rVV10 was typically 35 to 45% narrower than by G₀W₀ in our tests."], "caution": "Some of these results are doubtful; see the notes after them.", "structure": {"cell": {"a": 5.55, "b": 9.944, "c": 11.153, "alpha": 88.85, "beta": 84.45, "gamma": 87.83}, "sites": [["C", "2i", 0.0032, 0.482, 0.2511], ["C", "2i", 0.0223, 0.3907, 0.1531], ["C", "2i", 0.0308, 0.3283, 0.57], ["C", "2i", 0.0512, 0.1046, 0.8174], ["C", "2i", 0.1004, 0.771, 0.9688], ["C", "2i", 0.1181, 0.2633, 0.9663], ["C", "2i", 0.1694, 0.9276, 0.1183], ["C", "2i", 0.199, 0.5725, 0.2575], ["C", "2i", 0.2004, 0.5088, 0.6659], ["C", "2i", 0.1972, 0.2005, 0.8584], ["C", "2i", 0.2186, 0.4134, 0.5757], ["C", "2i", 0.248, 0.8665, 0.0105], ["H", "2i", 0.034, 0.2506, 0.503], ["H", "2i", 0.109, 0.0543, 0.7336], ["H", "2i", 0.2787, 1.0022, 0.1547], ["H", "2i", 0.2976, 0.7339, 0.3569], ["H", "2i", 0.2913, 0.718, 0.8035], ["H", "2i", 0.3483, 0.5759, 0.6719], ["H", "2i", 0.3649, 0.2276, 0.8078], ["H", "2i", 0.3758, 0.4028, 0.511], ["H", "2i", 0.4169, 0.8908, 0.9592], ["H", "2i", 0.4402, 0.9571, 0.3737], ["H", "2i", 0.4969, 0.8593, 0.4799], ["O", "2i", 0.3842, 0.5739, 0.1861], ["O", "2i", 0.4677, 0.8624, 0.395], ["N", "2i", 0.1445, 0.698, 0.8649], ["N", "2i", 0.1671, 0.6625, 0.3513], ["S", "2i", 0.2569, 0.388, 0.0399], ["Br", "2i", 0.4161, 0.1842, 0.3219]], "relaxed_in": "r²SCAN+rVV10", "starting_structure": "a measured one from the Crystallography Open Database"}, "values": {"filled_shells": {"C 2p": {"electrons_per_atom": 2.7, "centre_eV": -5.12, "lower_mark_eV": -9.5, "upper_mark_eV": -1.1}, "H 1s": {"electrons_per_atom": 0.6, "centre_eV": -6.38, "lower_mark_eV": -10.1, "upper_mark_eV": -3.5}, "O 2p": {"electrons_per_atom": 4.8, "centre_eV": -3.75, "lower_mark_eV": -7.7, "upper_mark_eV": -1.0}, "N 2p": {"electrons_per_atom": 3.5, "centre_eV": -6.64, "lower_mark_eV": -10.9, "upper_mark_eV": -1.9}, "S 3p": {"electrons_per_atom": 3.6, "centre_eV": -3.84, "lower_mark_eV": -7.6, "upper_mark_eV": -1.1}, "Br 4p": {"electrons_per_atom": 5.7, "centre_eV": -0.81, "lower_mark_eV": -1.3, "upper_mark_eV": -0.6}}, "shares_within_0.3_eV_of_the_valence_band_top_percent": {"C 2p": 66, "O 2p": 16, "N 2p": 10, "S 3p": 4, "Br 4p": 3, "the rest": 1}, "shares_within_0.3_eV_of_the_conduction_band_bottom_percent": {"C 2p": 69, "N 2p": 17, "S 3p": 10, "O 2p": 1, "the rest": 3}, "shares_of_the_highest_filled_state_percent": {"C 2p": 68, "O 2p": 16, "N 2p": 12, "Br 4p": 2, "S 3p": 2, "the rest": 1}, "shares_of_the_lowest_empty_state_percent": {"C 2p": 67, "N 2p": 18, "S 3p": 10, "O 2p": 2, "the rest": 3}}, "ground_state": {"method": "r²SCAN+rVV10", "program": "our DFT code", "energy_above_hull_meV_per_atom": 182, "magnetic_order": "none"}, "notes_on_the_results": {"notes": ["What a shell has below the lowest energy that is counted, as in the 2s bands of N, O and F, is left out, so its count can be short. That limit may run through a band here, so the marks and centres of H 1s and N 2p may depend on it."]}, "run_times": {"this_property": ["Our DFT code, r²SCAN+rVV10 single point with density of states (58 atoms, 45 k-points, 300-point k-mesh for the density of states): 1.9 min on 16 vCPUs (AMD EPYC)."]}}